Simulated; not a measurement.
{"formula": "Y6CoS5", "space_group": "C2/m", "property": "a calculation that gave no result", "of": {"calculation": "a calculation of field gradients", "settings": {"element": "Co", "spin_orbit": false}}, "method": {"name": "a calculation of field gradients, for the crystal as relaxed in r²SCAN", "program": "dft"}, "notes": ["The remaining notes are on the crystal's structure and ground state.", "r²SCAN can give a metal moments that are too large, or that the real one lacks, and can choose the wrong order."], "structure": {"cell": {"a": 6.845, "b": 11.832, "c": 6.819, "beta": 109.34}, "sites": [["Y", "4i", 0.2357, 0, 0.7613], ["Y", "8j", 0.2371, 0.1578, 0.2378], ["Co", "2a", 0, 0, 0], ["S", "2d", 0, 0.5, 0.5], ["S", "4g", 0, 0.3341, 0], ["S", "4h", 0, 0.1738, 0.5]], "relaxed_in": "r²SCAN", "starting_structure": "a calculated one from the Alexandria database"}, "ground_state": {"method": "r²SCAN", "program": "dft", "energy_above_hull_meV_per_atom": 0, "magnetic_order": "ferrimagnetic"}, "notes_on_the_results": {"notes": ["The electrons settled in another state when they were calculated again."]}, "run_times": {"this_calculation": ["r²SCAN single point with electric field gradients, 3 runs (12 atoms, 720 k-points, spin-polarised): 3.0 to 5.0 min each on 16 vCPUs (AMD EPYC), summing to 11 min."]}}